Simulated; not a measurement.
{"formula": "MgRh2ZnGa2", "space_group": "P-3m1", "property": "orbital make-up of the electronic states", "method": {"name": "r²SCAN, with Löwdin's projections of the states", "program": "our DFT code", "known_error": "In our tests on 61 crystals, our DFT code and VASP agreed within 0.05 eV on a centre and 1 point on a share nine times in ten, but another choice of orbitals often changes a share by 10 to 60% of itself, and typically moves a centre by 0.1 eV, or by 0.3 for an early metal's d and 0.7 for a metal's p."}, "notes": ["Our DFT code projects the states on free atoms' orbitals, made orthogonal by Löwdin's method, and our own script averages over energy, so counts and shares are approximate.", "A shell's centre is the mean energy of the middle 80% of its filled states, over all its element's atoms, and its marks are the means around their 10% and 90% points. Its count includes its share of the bonds, so a formally empty shell has one too.", "In our tests against measurement (in arXiv:1505.05245 and arXiv:2007.11150), r²SCAN put the d states of Zn and Cd 1.6 to 3.2 eV too high.", "Energies are from the Fermi level, and states are counted down to −12 eV, or −17 for Zn 3d, Ga 4s and Ga 4p. A shell may have gaps between its marks, so its centre is a mean and needn't be a level. Weight in a distant band can pull a mark far out, and the centre too.", "Densities of states are of both spins, and are converged to about 5%, except beside narrow peaks and in dips. Those at the Fermi level are averaged over about 0.1 eV, so beside a steep edge they take in its tail.", "The rest of the states lies in shells that aren't named, such as most elements' outer s, or in no orbital, as between the atoms. Most metals' empty p shells aren't projected on, so their neighbours' counts and shares take in part of that weight."], "structure": {"cell": {"a": 4.317, "c": 5.339}, "sites": [["Mg", "1a", 0, 0, 0], ["Rh", "2d", "1/3", "2/3", 0.3023], ["Zn", "1b", 0, 0, 0.5], ["Ga", "2d", "1/3", "2/3", 0.7895]], "relaxed_in": "r²SCAN", "starting_structure": "a calculated one from the Alexandria database"}, "values": {"filled_shells": {"Rh 4d": {"electrons_per_atom": 8.6, "centre_eV": -2.65, "lower_mark_eV": -4.9, "upper_mark_eV": -1.1}, "Zn 3d": {"electrons_per_atom": 10.0, "centre_eV": -7.76, "lower_mark_eV": -8.0, "upper_mark_eV": -7.2}, "Ga 4s": {"electrons_per_atom": 1.2, "centre_eV": -7.44, "lower_mark_eV": -9.4, "upper_mark_eV": -3.7}, "Ga 4p": {"electrons_per_atom": 2.6, "centre_eV": -3.78, "lower_mark_eV": -7.4, "upper_mark_eV": -0.7}}, "states_at_the_fermi_level_per_eV_per_atom": 0.35, "mean_states_per_eV_per_atom_in_ranges_from_the_fermi_level": {"−1.5 to 0 eV": 0.42, "−0.3 to 0 eV": 0.4, "0 to 0.3 eV": 0.36, "0 to 1.5 eV": 0.29}, "shares_at_the_fermi_level_percent": {"Rh 4d": 43, "Ga 4p": 31, "Ga 4s": 7, "Zn 3d": 1, "the rest": 18}, "states_at_the_fermi_level_per_eV_per_atom_of_its_element": {"Rh 4d": 0.45, "Zn 3d": 0.011, "Ga 4s": 0.072, "Ga 4p": 0.32}}, "ground_state": {"method": "r²SCAN", "program": "our DFT code", "energy_above_hull_meV_per_atom": 101, "magnetic_order": "none"}, "notes_on_the_results": {"notes": ["Within 1.5 eV of the Fermi level the density of states, per eV and atom and averaged over about 0.1 eV, is highest (0.72) at the lower end of that range. Within 1.5 eV of the Fermi level it is lowest (0.24) at the upper end of that range."]}, "run_times": {"this_property": ["Our DFT code, r²SCAN single point with density of states (6 atoms, 700 k-points, 3,888-point k-mesh for the density of states): 10 s on 16 vCPUs (AMD EPYC)."]}}